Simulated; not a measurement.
{"material": "amorphous Al₇₁Ge₂₁Si₈ oxide", "family": "silicate glasses and oxynitrides", "design": {"base": "Al", "second": "Si", "second_percent": 8, "third": "Ge", "third_percent": 21, "fourth": null, "fourth_percent": 0, "nitrogen": 0}, "nominal_atomic_percent": {"Al": 26.84, "Ge": 7.94, "O": 62.19, "Si": 3.02}, "method": "One cell of this glass, which learned potentials quenched from the melt and DFT then relaxed. One cell's values scatter about the glass's. Springs kept the hot anions from pairing. So fast a quench leaves more disorder than a real glass has, and the composition may really crystallise or unmix. VASP then calculated the cells in r²SCAN+rVV10 at one k-point, without spin. A cell counts as relaxed if no force is over 0.15 eV/Å. A learned potential proposes how the ions follow a strain or a field, and directions in which it slides are pinned. That can leave one cell's modulus a fifth too high. The moduli are Voigt's averages, an upper bound. Neighbours are counted within 1.32 times the cation's usual distance to its three nearest anions, and their means are over the cations. The mean bond length averages each kind of bond's median. The formation energy is from the elements' crystals and molecules, whose runs had their own cutoff and k-meshes, with no correction. The electrons' responses are plain r²SCAN's. The spectrum is of independent electrons on a finer mesh, with the empty bands raised by HSE06's shift. Tauc's line is fitted where α is 30,000 to 200,000 per cm, and no gap is given where it ends well below the cells' lowest transitions. The index is at 633 nm, from ε∞ in a finite field, with that spectrum's dispersion.", "check_against_measurements": {"summary": "Against measurements on dense films and bulk glasses of oxides and oxynitrides, this method's mean error, and its root-mean-square error in a change, were: density 1% low and 5% (45 cases); Young's modulus 18% low and 21% (29 cases); index 1% high and 3% (34 cases); dielectric constant κ 3% low and 37% (76 cases); Tauc gap 13% low and 23% (31 cases, and 1 with no value). Over amorphous materials of all sorts, they were 1% high and 2% for 50 bond lengths, and 1% high and 13% for 53 coordination numbers. No formation energy or thermal conductivity was compared.", "properties": {"density": {"bar": "met", "least_change_taken_as_resolved": "12%"}, "Young's modulus": {"bar": "missed, with an error in a change of 21% (23% among films), against a bar of 11% and 64% for predicting no change", "least_change_taken_as_resolved": "26%"}, "refractive index": {"bar": "missed, with an error in a change of 4.1% among films, against a bar of 3.5% and 19% for predicting no change", "least_change_taken_as_resolved": "7%"}, "dielectric constant κ": {"bar": "missed, with an error in a change of 37% (45% among films), against a bar of 15% and 90% for predicting no change", "least_change_taken_as_resolved": "45%"}, "Tauc gap": {"bar": "missed, with an error in a change of 23%, against a bar of 9% and 39% for predicting no change", "least_change_taken_as_resolved": "26%"}, "mean bond length": {"bar": "missed, with an error in a change of 2.7% among films, against a bar of 2% and 22% for predicting no change", "least_change_taken_as_resolved": "4%"}, "mean coordination number": {"bar": "missed, with an error in a change of 13% (15% among films), against a bar of 10% and 69% for predicting no change", "least_change_taken_as_resolved": "17%"}}}, "atoms_in_the_cell": {"Al": 28, "Ge": 8, "O": 64, "Si": 3}, "density_g_per_cm3": 3.674, "youngs_modulus_gpa": 141.421, "mean_coordination": 4.692, "mean_bond_length_angstrom": 1.809, "formation_energy_ev_per_atom": -2.846, "bulk_modulus_gpa": 120.725, "shear_modulus_gpa": 54.194, "failures": [], "structure_from_the_learned_potential": {"cubic_cell_side_angstrom": 10.345, "positions_angstrom": {"Al": [[8.968, 5.495, 4.382], [1.806, 9.095, 10.324], [4.554, 9.353, 9.696], [7.383, 0.693, 8.266], [10.06, 7.466, 8.586], [3.474, 2.575, 4.745], [6.276, 5.787, 6.298], [9.689, 1.36, 9.726], [4.743, 4.214, 8.958], [6.958, 7.927, 4.91], [2.469, 3.944, 1.98], [7.367, 9.149, 10.31], [0.042, 3.894, 8.572], [9.958, 7.892, 2.6], [8.984, 9.207, 6.381], [3.818, 9.756, 4.606], [1.583, 0.55, 6.059], [4.577, 6.71, 3.5], [3.608, 5.398, 6.188], [8.669, 0.291, 3.818], [5.668, 8.963, 7.376], [5.975, 9.556, 2.398], [1.877, 7.691, 4.967], [2.506, 1.779, 9.409], [7.574, 3.836, 7.858], [2.483, 8.155, 7.478], [7.325, 6.829, 9.108], [7.71, 4.049, 0.228]], "Ge": [[4.343, 1.204, 7.364], [7.282, 6.674, 1.886], [6.573, 2.525, 5.539], [9.734, 3.236, 2.522], [0.358, 0.602, 1.909], [9.471, 1.838, 6.402], [3.574, 1.349, 1.97], [0.999, 4.126, 5.985]], "O": [[7.487, 8.403, 1.592], [8.634, 8.001, 9.473], [4.775, 5.134, 7.439], [9.211, 1.028, 7.973], [5.825, 8.264, 3.627], [6.003, 2.6, 3.862], [2.72, 4.053, 5.393], [1.761, 5.213, 0.601], [2.573, 0.919, 7.561], [3.454, 2.834, 3.045], [9.935, 2.022, 1.081], [3.39, 8.034, 4.093], [8.212, 9.139, 4.748], [0.183, 5.368, 5.164], [8.792, 3.363, 9.329], [2.068, 0.298, 2.219], [4.479, 0.071, 3.051], [8.698, 3.908, 3.745], [3.066, 0.031, 10.026], [9.311, 3.562, 7.002], [7.619, 6.327, 5.106], [8.754, 6.585, 2.883], [3.033, 7.805, 0.525], [6.402, 3.84, 9.342], [2.471, 6.729, 6.387], [9.654, 9.633, 2.55], [3.339, 5.716, 2.327], [0.246, 7.272, 1.06], [4.822, 5.751, 4.969], [1.007, 3.78, 2.857], [10.156, 0.142, 5.858], [10.188, 5.744, 9.27], [0.406, 10.228, 0.163], [2.797, 0.938, 4.841], [4.144, 5.398, 10.113], [2.079, 9.149, 6.038], [1.419, 4.469, 7.624], [5.615, 9.613, 0.698], [4.754, 2.354, 6.008], [7.175, 0.574, 2.76], [6.201, 8.207, 9.154], [6.904, 2.128, 7.377], [1.323, 8.223, 8.825], [6.911, 4.116, 6.088], [5.828, 6.013, 2.416], [0.78, 2.322, 5.857], [0.562, 7.681, 3.96], [5.447, 0.263, 8.492], [3.972, 2.589, 8.654], [9.939, 1.525, 3.378], [7.966, 0.432, 9.936], [5.988, 7.606, 6.354], [7.445, 9.617, 7.224], [3.998, 8.543, 8.179], [9.802, 7.828, 6.941], [7.445, 5.704, 7.825], [7.505, 3.015, 1.616], [9.519, 4.629, 1.157], [0.82, 2.343, 9.141], [4.817, 10.085, 6.109], [2.721, 2.516, 0.76], [5.215, 1.854, 1.386], [7.438, 5.876, 0.298], [8.106, 1.532, 5.225]], "Si": [[3.176, 6.194, 0.743], [0.188, 5.736, 0.543], [6.464, 2.072, 2.387]]}}, "structure_relaxed_by_dft": {"cubic_cell_side_angstrom": 10.338, "positions_angstrom": {"Al": [[8.951, 5.491, 4.386], [1.813, 9.099, 10.319], [4.561, 9.363, 9.691], [7.38, 0.693, 8.262], [10.059, 7.459, 8.585], [3.469, 2.568, 4.735], [6.271, 5.781, 6.292], [9.683, 1.369, 9.718], [4.744, 4.216, 8.962], [6.948, 7.928, 4.913], [2.46, 3.933, 1.982], [7.373, 9.138, 10.313], [0.048, 3.892, 8.56], [9.936, 7.887, 2.59], [8.987, 9.199, 6.381], [3.821, 9.748, 4.604], [1.587, 0.546, 6.061], [4.568, 6.702, 3.5], [3.608, 5.384, 6.185], [8.657, 0.292, 3.815], [5.668, 8.958, 7.378], [5.973, 9.55, 2.404], [1.877, 7.684, 4.964], [2.505, 1.787, 9.396], [7.57, 3.836, 7.849], [2.488, 8.145, 7.477], [7.319, 6.822, 9.098], [7.722, 4.047, 0.227]], "Ge": [[4.349, 1.209, 7.361], [7.278, 6.663, 1.887], [6.564, 2.523, 5.528], [9.721, 3.232, 2.529], [0.352, 0.603, 1.91], [9.467, 1.834, 6.389], [3.568, 1.345, 1.953], [0.991, 4.127, 5.969]], "O": [[7.498, 8.396, 1.604], [8.63, 7.99, 9.467], [4.778, 5.125, 7.435], [9.207, 1.025, 7.969], [5.823, 8.258, 3.626], [5.988, 2.602, 3.85], [2.719, 4.05, 5.382], [1.747, 5.209, 0.615], [2.571, 0.922, 7.564], [3.447, 2.827, 3.038], [9.924, 2.022, 1.079], [3.393, 8.028, 4.092], [8.208, 9.135, 4.75], [0.177, 5.386, 5.161], [8.79, 3.352, 9.314], [2.064, 0.294, 2.221], [4.477, 0.068, 3.047], [8.683, 3.902, 3.758], [3.075, 0.045, 10.028], [9.31, 3.561, 6.99], [7.604, 6.33, 5.097], [8.752, 6.562, 2.882], [3.01, 7.803, 0.543], [6.406, 3.846, 9.337], [2.482, 6.724, 6.383], [9.641, 9.627, 2.554], [3.326, 5.707, 2.339], [0.218, 7.264, 1.051], [4.821, 5.743, 4.968], [0.999, 3.789, 2.868], [10.158, 0.136, 5.86], [10.18, 5.734, 9.256], [0.408, 10.221, 0.158], [2.801, 0.931, 4.843], [4.123, 5.393, 10.108], [2.081, 9.137, 6.038], [1.424, 4.471, 7.614], [5.621, 9.592, 0.705], [4.747, 2.354, 5.995], [7.166, 0.576, 2.758], [6.204, 8.202, 9.147], [6.894, 2.125, 7.372], [1.33, 8.216, 8.823], [6.913, 4.115, 6.08], [5.802, 6.02, 2.391], [0.788, 2.318, 5.846], [0.585, 7.681, 3.925], [5.455, 0.26, 8.492], [3.978, 2.594, 8.648], [9.929, 1.524, 3.384], [7.964, 0.43, 9.933], [5.977, 7.6, 6.355], [7.447, 9.608, 7.219], [3.997, 8.547, 8.183], [9.802, 7.817, 6.938], [7.448, 5.702, 7.812], [7.501, 3.017, 1.615], [9.497, 4.613, 1.146], [0.821, 2.348, 9.133], [4.819, 10.081, 6.111], [2.706, 2.519, 0.753], [5.211, 1.846, 1.366], [7.435, 5.871, 0.291], [8.096, 1.526, 5.216]], "Si": [[3.16, 6.192, 0.756], [0.174, 5.727, 0.542], [6.455, 2.071, 2.376]]}}, "run_times": ["melt and quench on the learned potential PET-MAD-S 1.6 (with VASP's single points, to correct its pressure), 6 runs (98 to 103 atoms): 5,734 to 7,429 s each on 4 vCPUs (AMD EPYC, Intel Xeon).", "r²SCAN+rVV10 relaxation in VASP, 6 runs (98 to 103 atoms): 320 to 557 s each on 16 vCPUs (AMD EPYC, Intel Xeon).", "r²SCAN response to a field in VASP, 4 runs (98 to 103 atoms): 1,063 to 1,901 s each on 16 vCPUs (AMD EPYC).", "r²SCAN+rVV10 force constants in VASP, 4 runs (98 to 103 atoms): 776 to 1,186 s each on 16 vCPUs (AMD EPYC, Intel Xeon).", "r²SCAN+rVV10 elastic constants in VASP, 6 runs (98 to 103 atoms): 1,210 to 2,593 s each on 16 vCPUs (AMD EPYC, Intel Xeon).", "HSE06 levels in VASP, 4 runs (98 to 103 atoms): 159 to 226 s each on 16 vCPUs (AMD EPYC).", "r²SCAN optical spectrum in VASP, 4 runs (98 to 103 atoms): 566 to 707 s each on 16 vCPUs (AMD EPYC, Intel Xeon)."]}